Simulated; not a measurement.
{"formula": "Sr3Cr2O8", "space_group": "R-3m", "property": "permittivity and refractive index", "units": {}, "notes": ["The starting structure is a measured one from the Crystallography Open Database, with 13 atoms in the primitive cell.", "The ground states with a U are in r²SCAN+U (U = 1 eV on Cr) and PBE+U (U = 2.8 eV on Cr).", "Each ground state has the lowest of a few collinear magnetic orders, which needn't be the real crystal's.", "A method without structure_from relaxed the crystal itself. Its time sums all of its runs on this crystal, with any search of magnetic orders. A method with structure_from starts from that ground state, whose runs its time leaves out, and so does one with relaxed_again_from, which then relaxes the crystal by its own method. Runs on elements and free atoms, which many crystals share, are mostly left out too. Machines differ, so like runs' times can differ severalfold. K-points are counted before symmetry."], "calculated": {"functionals with a Hubbard U": [{"method": "PBE+U", "program": "our DFT code", "structure_from": "PBE+U", "calculation": "the dielectric response", "magnetic_order_of_its_ground_state": "ferromagnetic", "qualified_as": {"refractive index": "of the electrons alone, at long wavelengths", "birefringence": "of the electrons alone, at long wavelengths; in size"}, "caution": "Some of these results are doubtful; see the notes after them.", "values": {"electronic permittivity": 4.94, "refractive index": 2.22, "birefringence": 0.0973}, "details": {"electronic permittivity": "a mean over directions, with 4.67 along a, 5.06 across it in the plane of a and b, and 5.09 normal to that of the calculated C2 cell", "refractive index": "a mean over directions, with 2.16 along a, 2.25 across it in the plane of a and b, and 2.26 normal to that of the calculated C2 cell"}, "vCPU_hours": 15, "longest_run": "Our DFT code, PBE+U DFPT Γ-point phonons, permittivity and Born charges with their ground state (13 atoms, 192 k-points, 768-point k-mesh for the field's response in a reduced basis, 1,536-point k-mesh for the sum of the electric susceptibility, spin-polarised): 56 min on 16 vCPUs (Intel Xeon)", "notes_on_the_results": {"notes": ["In PBE+U, whose gaps are usually too narrow, the least direct gap is only 0.61 eV, so the index and the figures that follow from it may be too large.", "The static permittivity is too unsure to count as a result.", "A vibration at Γ is imaginary, at 52i cm⁻¹, so in PBE+U the crystal would distort, unless zero-point motion or heat holds it."]}}, {"method": "PBEsol+U", "program": "our DFT code", "relaxed_again_from": "r²SCAN+U", "calculation": "the dielectric response", "magnetic_order_of_its_ground_state": "ferromagnetic", "qualified_as": {"electronic permittivity": "on the crystal relaxed again in that, with a U of 2.8 eV on Cr", "refractive index": "of the electrons alone, at long wavelengths, on the crystal relaxed again in that, with a U of 2.8 eV on Cr", "birefringence": "of the electrons alone, at long wavelengths, on the crystal relaxed again in that, with a U of 2.8 eV on Cr; in size"}, "caution": "Some of these results are doubtful; see the notes after them.", "values": {"electronic permittivity": 5.52, "refractive index": 2.35, "birefringence": 0.131}, "details": {"electronic permittivity": "a mean over directions, with 5.18 along a, 5.78 across it in the plane of a and b, and 5.61 normal to that of the calculated C2 cell", "refractive index": "a mean over directions, with 2.28 along a, 2.4 across it in the plane of a and b, and 2.37 normal to that of the calculated C2 cell"}, "vCPU_hours": 15, "longest_run": "Our DFT code, PBEsol+U DFPT Γ-point phonons, permittivity and Born charges with their ground state (13 atoms, 240 k-points, 288-point k-mesh for the field's response in a reduced basis, spin-polarised): 50 min on 16 vCPUs (Intel Xeon)", "notes_on_the_results": {"notes": ["The static permittivity is too unsure to count as a result.", "A vibration at Γ is imaginary, at 32i cm⁻¹, so in PBEsol+U the crystal would distort, unless zero-point motion or heat holds it."]}}, {"method": "r²SCAN+U with independent particles and r²SCAN+U's gap", "program": "our DFT code", "structure_from": "r²SCAN+U", "calculation": "an absorption spectrum", "magnetic_order_of_its_ground_state": "ferromagnetic", "qualified_as": {"electronic permittivity": "a mean over directions", "refractive index": "at long wavelengths; a mean over directions", "birefringence": "at long wavelengths; in size"}, "values": {"electronic permittivity": 5.47, "refractive index": 2.34, "birefringence": 0.148}, "vCPU_hours": 2.1, "longest_run": "Our DFT code, r²SCAN+U single point with independent-particle optics (13 atoms, 240 k-points, 65 empty bands, spin-polarised): 6.8 min on 16 vCPUs (Intel Xeon)"}], "hybrid functionals": [{"method": "HSE06", "program": "our DFT code", "structure_from": "r²SCAN+U", "calculation": "the dielectric response", "magnetic_order_of_its_ground_state": "ferromagnetic", "qualified_as": {"electronic permittivity": "on the structure from r²SCAN+U", "refractive index": "on the structure from r²SCAN+U, of the electrons alone, at long wavelengths", "birefringence": "on the structure from r²SCAN+U, of the electrons alone, at long wavelengths; in size"}, "caution": "Some of these results are doubtful; see the notes after them.", "values": {"electronic permittivity": 3.68, "refractive index": 1.92, "birefringence": 0.0143}, "details": {"electronic permittivity": "a mean over directions, with 3.66 along a, 3.66 across it in the plane of a and b, and 3.72 normal to that of the calculated C2 cell", "refractive index": "a mean over directions, with 1.91 along a, 1.91 across it in the plane of a and b, and 1.93 normal to that of the calculated C2 cell"}, "vCPU_hours": 26, "longest_run": "Our DFT code, HSE06 DFPT permittivity and Born charges with their ground state (13 atoms, 48 k-points, 4×4×4 k-mesh for the field's response in a reduced basis, 384-point k-mesh for the sum of the electric susceptibility, 18-point k-mesh for the exact exchange in that response, spin-polarised): 48 min on 32 vCPUs (AMD EPYC)", "notes_on_the_results": {"notes": ["The static permittivity is too unsure to count as a result. A polar vibration, at 22i cm⁻¹, is too near zero to tell whether the crystal would distort, since for such a vibration a real frequency under 32 cm⁻¹ can't be told from an imaginary one."]}}, {"method": "r²SCAN+U with independent particles and HSE06's gap", "program": "our DFT code", "structure_from": "r²SCAN+U", "calculation": "an absorption spectrum", "magnetic_order_of_its_ground_state": "ferromagnetic", "qualified_as": {"electronic permittivity": "a mean over directions"}, "values": {"electronic permittivity": 4.12}, "vCPU_hours": 4.0, "longest_run": "Our DFT code, HSE06 single point with band energies (13 atoms, 45 k-points, bands at 7 k-points, spin-polarised): 7.7 min on 16 vCPUs (Intel Xeon)", "time_is_shared_with": ["r²SCAN+U with independent particles and HSE06's gap, at 589 nm", "r²SCAN+U with independent particles and HSE06's gap, at long wavelengths"]}, {"method": "r²SCAN+U with independent particles and HSE06's gap, at 589 nm", "program": "our DFT code", "structure_from": "r²SCAN+U", "calculation": "an absorption spectrum", "magnetic_order_of_its_ground_state": "ferromagnetic", "qualified_as": {"refractive index": "a mean over directions", "birefringence": "in size"}, "values": {"refractive index": 2.23, "birefringence": 0.136}, "vCPU_hours": 4.0, "longest_run": "Our DFT code, HSE06 single point with band energies (13 atoms, 45 k-points, bands at 7 k-points, spin-polarised): 7.7 min on 16 vCPUs (Intel Xeon)", "time_is_shared_with": ["r²SCAN+U with independent particles and HSE06's gap", "r²SCAN+U with independent particles and HSE06's gap, at long wavelengths"]}, {"method": "r²SCAN+U with independent particles and HSE06's gap, at long wavelengths", "program": "our DFT code", "structure_from": "r²SCAN+U", "calculation": "an absorption spectrum", "magnetic_order_of_its_ground_state": "ferromagnetic", "qualified_as": {"refractive index": "a mean over directions", "birefringence": "in size"}, "values": {"refractive index": 2.03, "birefringence": 0.0678}, "vCPU_hours": 4.0, "longest_run": "Our DFT code, HSE06 single point with band energies (13 atoms, 45 k-points, bands at 7 k-points, spin-polarised): 7.7 min on 16 vCPUs (Intel Xeon)", "time_is_shared_with": ["r²SCAN+U with independent particles and HSE06's gap", "r²SCAN+U with independent particles and HSE06's gap, at 589 nm"]}], "GW and the Bethe–Salpeter equation": [{"method": "r²SCAN+U with independent particles and G₀W₀'s gap", "program": "Our DFT code; VASP 6.6.1", "structure_from": "r²SCAN+U", "calculation": "an absorption spectrum", "magnetic_order_of_its_ground_state": "ferromagnetic", "qualified_as": {"electronic permittivity": "a mean over directions", "refractive index": "at long wavelengths; a mean over directions", "birefringence": "at long wavelengths; in size"}, "notes": ["A shift to G₀W₀'s gap, with no excitons to draw the absorption back down, tends to make the index and its dispersion too low, most where the gap is wide."], "values": {"electronic permittivity": 4.47, "refractive index": 2.11, "birefringence": 0.0844}}]}, "without_a_value": [{"methods": ["the dielectric response, on HSE06 in our DFT code", "the dielectric response, on HSE06+D3 in our DFT code", "the dielectric response, on HSEsol in our DFT code", "the dielectric response, on PBE0 in our DFT code", "the dielectric response, on B3LYP in our DFT code"], "why": "It ran, and gave no value of this that we count. Its report says: This tool's values are printed only as calculated, and are too unsure to count as results. It has a soft vibration that may be polar, which may need a finer k-mesh than is used for a cell of this size."}, {"methods": ["the dielectric response, on r²SCANh in our DFT code"], "why": "It ran, and gave no value of this that we count. Its report says: A magnet's response isn't set up here in r²SCANh, and r²SCAN gave no gap of 0.3 eV or more."}, {"methods": ["the dielectric response, on r²SCAN0 in our DFT code"], "why": "It ran, and gave no value of this that we count. Its report says: A magnet's response isn't set up here in r²SCAN0, and r²SCAN gave no gap of 0.3 eV or more."}, {"methods": ["the dielectric response, on LDA in our DFT code"], "why": "Our set-up doesn't run it: A permittivity needs an insulator, and this crystal has no gap, or almost none. That goes by its ground state in LDA, and not by the real crystal."}, {"methods": ["the dielectric response, on PBEsol in our DFT code"], "why": "Our set-up doesn't run it: A permittivity needs an insulator, and this crystal has no gap, or almost none. That goes by its ground state in PBEsol, and not by the real crystal."}, {"methods": ["the dielectric response, on RPBE in our DFT code"], "why": "Our set-up doesn't run it: A permittivity needs an insulator, and this crystal has no gap, or almost none. That goes by its ground state in RPBE, and not by the real crystal."}, {"methods": ["the dielectric response, on revPBE in our DFT code"], "why": "Our set-up doesn't run it: A permittivity needs an insulator, and this crystal has no gap, or almost none. That goes by its ground state in revPBE, and not by the real crystal."}, {"methods": ["the dielectric response, on BLYP in our DFT code"], "why": "Our set-up doesn't run it: A permittivity needs an insulator, and this crystal has no gap, or almost none. That goes by its ground state in BLYP, and not by the real crystal."}, {"methods": ["the dielectric response, on revPBE+D3 in our DFT code"], "why": "Our set-up doesn't run it: A permittivity needs an insulator, and this crystal has no gap, or almost none. That goes by its ground state in revPBE+D3, and not by the real crystal."}, {"methods": ["the dielectric response, on r²SCAN in our DFT code", "the electrons' response (functional: r2scan)"], "why": "Our set-up doesn't run it: A permittivity needs an insulator, and this crystal has no gap, or almost none. That goes by its ground state in r²SCAN, and not by the real crystal."}, {"methods": ["the dielectric response, on r²SCAN+rVV10 in our DFT code"], "why": "Our set-up doesn't run it: A permittivity needs an insulator, and this crystal has no gap, or almost none. That goes by its ground state in r²SCAN+rVV10, and not by the real crystal."}, {"methods": ["the dielectric response, on r²SCAN+D3 in our DFT code"], "why": "Our set-up doesn't run it: A permittivity needs an insulator, and this crystal has no gap, or almost none. That goes by its ground state in r²SCAN+D3, and not by the real crystal."}, {"methods": ["the dielectric response, on r²SCAN+D4 in our DFT code"], "why": "Our set-up doesn't run it: A permittivity needs an insulator, and this crystal has no gap, or almost none. That goes by its ground state in r²SCAN+D4, and not by the real crystal."}, {"methods": ["the dielectric response, on PBE in our DFT code"], "why": "Our set-up doesn't run it: A permittivity needs an insulator, and this crystal has no gap, or almost none. That goes by its ground state in PBE, and not by the real crystal."}, {"methods": ["the dielectric response, on PBE+D3 in our DFT code"], "why": "Our set-up doesn't run it: A permittivity needs an insulator, and this crystal has no gap, or almost none. That goes by its ground state in PBE+D3, and not by the real crystal."}, {"methods": ["the electrons' response (functional: pbesol)"], "why": "It ran, and gave no value of this that we count. Its report says: Electronic permittivity: no result. In PBEsol this magnet came out with no gap, or almost none. Its states weren't searched in that functional, so that needn't be the lowest."}], "notes_on_the_results": {"notes_on_several_methods": [{"methods": "all", "note": "Its relaxed structure has space group C2."}]}}